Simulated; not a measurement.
{"formula": "KFeCrF6", "space_group": "C2/c", "property": "magnetic ground state among collinear orders", "method": {"name": "r²SCAN+U (U = 2.5 eV on Fe and 1 eV on Cr)", "program": "dft", "known_error": "On oxides and halides with a U in our tests, it told rightly whether a magnet has a net moment or is an antiferromagnet in 158 of 184, missed measured ordered moments by 0.3 μB on average, and gave an order to 10 of 11 that really have none. Its competing phases and elements may have used any of our builds. Put on one zero, their energies agreed within 0.13 meV per atom in nine of ten, but about one magnetic run in fifty ended in another state."}, "notes": ["The moments are spins alone, and a site's is that within a sphere whose radius is about 0.4 of its atom's shortest bond.", "A label such as F2 counts that element's sites, in the structure's order.", "The crystal's structure is within 0.1 Å of space group P-31c.", "In our tests on five chlorides and bromides, the gap in r²SCAN with a U was up to 1.5 eV too narrow. We have tested no fluoride, whose gap may be several eV too narrow.", "With a U, an order of the d orbitals can distort a crystal far more than it really does."], "caution": "Some of these results are doubtful; see the notes after them.", "values": {"magnetic_order": "ferromagnetic", "kind_of_order_is_decided_in_this_method": false, "net_moment_μB_per_formula_unit": 7.0, "magnetisation_T": 0.58, "site_moments_μB": {"Fe": 3.5, "Cr": 2.41, "F2": 0.04, "F3": 0.04, "F1": 0.04}, "list_of_orders": [{"order": "parallel spins", "energy_meV_per_magnetic_atom": 0}, {"order": "spins opposed in none of the Cr–Fe pairs at 3.09 Å and half at 5.63 Å", "energy_meV_per_magnetic_atom": 0.0}, {"order": "spins opposed in none of the Cr–Fe pairs at 3.09 Å and all at 5.63 Å", "energy_meV_per_magnetic_atom": 0.0}, {"order": "spins opposed in 1/3 of the Cr–Fe pairs at 3.09 Å and half at 5.63 Å", "energy_meV_per_magnetic_atom": 1.4}, {"order": "Cr opposed to Fe (spins opposed in all of the Cr–Fe pairs at 3.09 Å and all at 5.63 Å)", "energy_meV_per_magnetic_atom": 7.0}]}, "structure": {"cell": {"a": 5.338, "b": 9.322, "c": 11.264, "beta": 90.03}, "sites": [["K", "4a", 0, 0, 0], ["Fe", "4e", 0, 0.3339, 0.25], ["Cr", "4e", 0, 0.6665, 0.25], ["F", "8f", 0.1267, 0.4896, 0.6558], ["F", "8f", 0.1638, 0.1931, 0.654], ["F", "8f", 0.1978, 0.1784, 0.1577]], "relaxed_in": "r²SCAN+U (U = 2.5 eV on Fe and 1 eV on Cr)", "starting_structure": "a calculated one from the Alexandria database"}, "ground_state": {"method": "r²SCAN+U", "program": "dft", "energy_above_hull_meV_per_atom": 13}, "notes_on_the_results": {"notes": ["By their coarse meshes of k-points, the list's energies can be several meV off.", "The crystal's relaxation began in space group P-31c with 18 atoms in the primitive cell, and didn't keep that symmetry.", "The magnetic order is undecided, since the lowest states are too close to rank with confidence. One of them has opposed spins and no net moment, and the values are for another.", "This is the lowest state found from 24 collinear starts. The list's distances and energies, per Fe or Cr atom, are from rougher runs with fewer k-points, on the structure relaxed from parallel spins. The list leaves out further states, from +1.4 up.", "The electrons with a U may settle in several states, and this is the lowest that a search found in this cell. The orbitals with a U have less symmetry than the starting structure, and the atoms were free to follow."]}}